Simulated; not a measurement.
{"formula": "KBaFeO3", "space_group": "Cmce", "property": "magnetocrystalline anisotropy and orbital moments", "method": {"name": "r²SCAN with spin–orbit coupling, in the projected form, by second variation, without the spins' canting", "program": "dft", "known_error": "On insulators with first-row d³ or high-spin d⁵ ions in our tests, it missed the measured anisotropy by up to 0.35 meV per magnetic atom. On eight of those in the DFT code, second variation missed by up to 0.13 meV, which was half of that crystal's measured value, and gave the wrong sign for one with a tiny anisotropy. r²SCAN has no unique form for spins that can tilt. On 60 random magnets with small cells, in the DFT code but with older PAW data and coarser k-meshes, the spin–orbit part in its multicollinear form, which we trust less, differed from the projected form's by a median of 21%, and had the other sign for 6."}, "notes": ["In the calculated order, spins are opposed in all of the Fe–Fe pairs at 3.65 Å and in none at 5.12 Å. The real crystal's pattern can be another.", "The anisotropy is for 0 K, and includes the dipolar energy. We haven't tested the orbital moments against measurements.", "An element's sites are numbered as they come in the structure.", "The remaining notes are on the crystal's structure and ground state.", "In our tests on oxides, the gap in r²SCAN with a U missed measured ones by 0.5 eV on average, and was about as often too wide as too narrow.", "r²SCAN+U can choose the wrong magnetic order, or give one to a crystal that really has none."], "caution": "Some of these results are doubtful; see the notes after them.", "values": {"anisotropy_constant_MJ_per_m3": 0.037, "anisotropy_energy_meV_per_magnetic_atom": 0.025, "easy_axis": "b", "hard_axis": "c", "direction_is_clear_of_the_known_error": false, "orbital_moments_μB": {"spins along b": {"Fe": 0.016, "O3": 0.001}, "spins along a": {"Fe": 0.016, "O3": 0.003}}}, "structure": {"cell": {"a": 5.813, "b": 11.56, "c": 12.803}, "sites": [["K", "8f", 0, 0.0479, 0.1416], ["Ba", "8f", 0, 0.1434, 0.5808], ["Fe", "8f", 0, 0.2304, 0.3365], ["O", "8e", 0.25, 0.2685, 0.25], ["O", "8f", 0, 0.0753, 0.3764], ["O", "8f", 0, 0.1703, 0.9511]], "relaxed_in": "r²SCAN+U (U = 2.5 eV on Fe)", "starting_structure": "a measured one from the Crystallography Open Database"}, "ground_state": {"method": "r²SCAN+U", "program": "dft", "energy_above_hull_meV_per_atom": 0, "magnetic_order": "antiferromagnetic"}, "notes_on_the_results": {"notes": ["Spin–orbit coupling is added to the collinear state by second variation. In r²SCAN the spin moments within atomic spheres are Fe ±3.51, O2 ±0.21, O3 ±0.23 μB. This calculation leaves out the U, so its moments and gap differ from the ground state's. Without spin–orbit coupling, and on a rough k-mesh, the gap is about 2.6 eV.", "The easiest direction comes out as b. Spins along a cost 0.0248 meV per magnetic atom more, and along c, the hardest, 0.0563. The barrier between the first two is K = 0.0369 MJ/m³. K is less than semilocal functionals usually miss by in an insulator, so which direction is easier isn't settled.", "In meV per magnetic atom, the energy along a less that along b is made of −0.0137 from spin–orbit coupling in second variation and +0.0385 from the dipolar fields between the atoms (without a sample's shape). Half the change in each element's spin–orbit energy is K +0.0027, Ba +0.0221, Fe −0.0117, O −0.0248. That splits what two elements cause together equally between them, and would add up to the first part if second order were exact.", "Orbital moments are means over a site's atoms, projected on orthogonalised (Löwdin) atomic orbitals, in second variation, and positive where parallel to the atom's spin.", "The dipolar part is summed over the spin density of the run without spin–orbit coupling. It leaves out each atom's field on itself, taking an atom to be all the points that lie nearest to it. With touching spheres as the atoms, it would be +0.0318 meV per magnetic atom, in place of +0.0385.", "In its projected form, r²SCAN sees the spin density only along the direction that is being tested, so a tilt of the spins away from that direction has no exchange field. Symmetry lets the spins cant when they lie along some of these directions. The projected form leaves out the energy of that canting, which can exceed the whole anisotropy, and reverse its sign. Second variation in the multicollinear form, which includes canting but can also give an ion a false anisotropy, above all one of spin ½, would make the whole energy along a less that along b +0.0215 meV per magnetic atom, in place of +0.0248.", "The finest k-mesh has 96 points, with a smearing of 0.05 eV. The directions are compared by their free energies at that smearing. The PAW data and the cutoff, of 594 eV, are the defaults of the DFT code."]}, "run_times": {"this_property": ["r²SCAN single point (48 atoms, 12 k-points, spin-polarised): 20 s on 16 vCPUs (Intel Xeon).", "NumPy and SciPy, dipolar sum over the spin density: 20 s on 16 vCPUs (Intel Xeon).", "r²SCAN single point with force-theorem magnetic anisotropy, continued from the converged state, 3 runs (48 atoms, 12 k-points, spin-polarised): from 98 s to 5.1 min (96-point k-mesh for the non-self-consistent bands) on 16 vCPUs (Intel Xeon), summing to 11 min.", "Together these used 3.0 vCPU-hours."]}}